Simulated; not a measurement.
{"formula": "MgV3(SO4)6", "space_group": "P1", "property": "refractive index and optical absorption", "method": {"name": "r²SCAN+U by independent particles, moved to HSE06's gap, without excitons, local fields, phonons or spin–orbit coupling", "program": "dft", "known_error": "We have no test on magnets, and in our tests on 54 other crystals with direct gaps over 1.2 eV, it missed the refractive index measured below the gap by 3% on average."}, "notes": ["HSE06 can hold up moments and open a false gap in a compound that is really a metal, as many with one d electron or a mixed valence are.", "The onsets share the error of HSE06's gap. In our tests on seven magnetic oxides of Ti or V, HSE06's gap was 0.9 to 2.2 eV wider than the measured one.", "The remaining notes are on the crystal's structure and ground state.", "In our tests on oxides, the gap in r²SCAN with a U missed measured ones by 0.5 eV on average, and was about as often too wide as too narrow.", "r²SCAN+U can choose the wrong magnetic order, or give one to a crystal that really has none.", "With a U, an order of the d orbitals can distort a crystal far more than it really does."], "caution": "Some of these results are doubtful; see the notes after them.", "values": {"refractive_index_at_long_wavelengths": 1.81, "electronic_permittivity": 3.29, "refractive_index_at_589_nm": 1.96, "refractive_index_at_589_nm_by_polarisation": {"at 9° from a": 1.71, "at 37° from b": 1.75, "nearly perpendicular to the ab plane": 2.37}, "birefringence_at_long_wavelengths": 0.058, "birefringence_at_589_nm": 0.665, "abbe_number": null, "onset_of_direct_absorption_at_1_per_μm_eV": 1.91, "onset_above_band_gap_eV": 0.01, "onset_of_direct_absorption_at_10_per_μm_eV": 1.94, "direct_absorption_at_589_nm_per_μm": 18, "efficiency_of_an_ideal_solar_cell_0.5_μm_thick_by_direct_absorption_percent": 15.6}, "structure": {"cell": {"a": 8.205, "b": 8.207, "c": 8.84, "alpha": 62.39, "beta": 62.69, "gamma": 60.21}, "sites": [["Mg", "1a", 0, 0, 0], ["V", "1a", 0.2077, 0.2065, 0.382], ["V", "1a", 0.5083, 0.5068, 0.4736], ["V", "1a", 0.7094, 0.7181, 0.8639], ["S", "1a", 0.1038, 0.405, 0.6763], ["S", "1a", 0.3193, 0.8952, 0.1822], ["S", "1a", 0.3959, 0.8198, 0.6783], ["S", "1a", 0.6062, 0.3141, 0.1867], ["S", "1a", 0.8164, 0.1115, 0.6768], ["S", "1a", 0.8979, 0.604, 0.1798], ["O", "1a", 0.0102, 0.0773, 0.5381], ["O", "1a", 0.0259, 0.395, 0.2284], ["O", "1a", 0.0756, 0.2475, 0.8408], ["O", "1a", 0.0774, 0.3875, 0.5309], ["O", "1a", 0.1253, 0.979, 0.1642], ["O", "1a", 0.2409, 0.8328, 0.8453], ["O", "1a", 0.3113, 0.3952, 0.623], ["O", "1a", 0.347, 0.6926, 0.3145], ["O", "1a", 0.3502, 0.0164, 0.2409], ["O", "1a", 0.3773, 0.0168, 0.5429], ["O", "1a", 0.3854, 0.6916, 0.6094], ["O", "1a", 0.3973, 0.3464, 0.2326], ["O", "1a", 0.4718, 0.8777, 0.0091], ["O", "1a", 0.5922, 0.7342, 0.7015], ["O", "1a", 0.6346, 0.3285, 0.3368], ["O", "1a", 0.6522, 0.4708, 0.0229], ["O", "1a", 0.6852, 0.3223, 0.6179], ["O", "1a", 0.6982, 0.6303, 0.3171], ["O", "1a", 0.7294, 0.9826, 0.6941], ["O", "1a", 0.735, 0.1212, 0.1676], ["O", "1a", 0.8345, 0.0783, 0.845], ["O", "1a", 0.8749, 0.6556, 0.0053], ["O", "1a", 0.9708, 0.6013, 0.6955], ["O", "1a", 0.9728, 0.7336, 0.1733]], "relaxed_in": "r²SCAN+U (U = 1 eV on V)", "starting_structure": "a guess, made by putting other elements into another crystal's structure, and relaxing or resizing it with learned potentials"}, "ground_state": {"method": "r²SCAN+U", "program": "dft", "energy_above_hull_meV_per_atom": 0, "magnetic_order": "ferromagnetic"}, "notes_on_the_results": {"notes": ["Every transition is moved up by 1.25 eV, which makes the least direct gap 1.91 eV, as in HSE06. That is also its band gap, to within 0.02 eV.", "The transition across r²SCAN+U's least direct gap, at Γ, is weak: its Kane energy 2|p|²/m is 0.02 eV, as a mean over polarisations. No transition at that point up to 3.0 eV higher has a mean Kane energy of 1 eV. But absorption is strong just above that gap, so the transition across the least direct gap doesn't describe the edge.", "The polarisations' onsets lie close together: their spread, from where one reaches 1 per μm to where all do, is 0.01 eV.", "Up to 9 eV, the mean ε₂, smoothed by 0.1 eV, has peaks of 2.2 at 2.1 eV, 1.2 at 3.7 eV, 1.7 at 4.7 eV and 1.7 at 6.5 eV.", "Light of 589 nm lies above the direct gap, so the index there is the real part of a complex one, which we haven't tested and which can change fast with the wavelength. The mean index doesn't rise from 656 nm to 486, where it is 2.36 and 1.67, so it has no Abbe number.", "Sunlight (AM1.5G) offers 17.1 mA/cm² above the band gap of 1.89 eV, of which a film 500 nm thick on a mirror, with no reflection at its front, absorbs 10.7. With only the radiative loss of a perfect absorber with that gap, a film's efficiency would be 15.6%. That is as uncertain as the absorption near the edge.", "The shift exceeds the gap that it corrects, so the strength of the absorption near the edge is uncertain. Where that absorption is strong, the index is uncertain too, even at long wavelengths. In a magnet one shift for all transitions is crude, and those within an ion's own shell, which colour many such crystals, are missing.", "The remaining notes are on the crystal's structure and ground state.", "The crystal's relaxation began in space group R3 with 34 atoms in the primitive cell, and didn't keep that symmetry."]}, "run_times": {"this_property": ["HSE06 single point with band energies (34 atoms, 3×3×3 k-mesh, bands at 8 k-points, spin-polarised): 2.0 min on 32 vCPUs (AMD EPYC).", "r²SCAN+U single point with independent-particle optics (34 atoms, 192 k-points, 229 bands, k·p interpolation between the k-points, spin-polarised): 8.2 min on 16 vCPUs (AMD EPYC).", "r²SCAN+U single point with independent-particle optics (34 atoms, 192 k-points, 1 k-point for the optics, 58 empty bands, spin-polarised): 9.9 min on 16 vCPUs (AMD EPYC).", "Together these used 5.9 vCPU-hours."]}}